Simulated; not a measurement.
{"formula": "Sn4P3", "space_group": "R-3m", "property": "surface energy and work function", "of": {"face": "(1 0 -1 4)", "termination": "Sn, with P at 0.59 Å beneath it as cut"}, "method": {"name": "r²SCAN on a slab", "program": "dft", "known_error": "In our r²SCAN tests, work functions were 0.2 eV too low on average and up to 0.7 (37 faces of 16 crystals), and five elements' mean surface energies within 21% of measurement; compounds' are untested."}, "notes": ["The surface stress is rough: in our test on one face of a metal, it went from 0.8 to 1.9 N/m with the mesh and the thickness.", "The cut breaks 11.8 Sn–P (2.67 to 2.96 Å) and 3.9 Sn–Sn (3.30 Å) bonds per nm², for the two new faces together.", "The slab is bare and stoichiometric. A learned potential (PET-OMat) chose its cut and starting positions, from which r²SCAN relaxed it. A reconstruction may have been missed, and no other thickness was tried.", "The values leave out spin–orbit coupling.", "The remaining notes are on the crystal's structure and ground state.", "r²SCAN puts grey tin, the reference for Sn, about 0.1 eV per atom too far below white tin, the metal (against the real difference in Mehl et al., arXiv:2010.07168). So a metal's formation energy can be about 0.1 eV too high for each Sn atom, as our fit to measured intermetallics also finds, with a wide scatter. That changes its energy above the hull only where elemental Sn is a competing phase."], "values": {"surface_energy_J_per_m2": 0.44, "work_function_eV": 4.26, "tensile_surface_stress_averaged_over_directions_N_per_m": 0.1, "outer_atoms_move_out_from_slab_middle_A": {"Sn": -0.3}}, "structure": {"cell": {"a": 3.987, "c": 35.571}, "sites": [["Sn", "6c", 0, 0, 0.1334], ["Sn", "6c", 0, 0, 0.2898], ["P", "3a", 0, 0, 0], ["P", "6c", 0, 0, 0.4289]], "relaxed_in": "r²SCAN", "starting_structure": "a calculated one from the Materials Project", "slab": {"atoms": 28, "thickness_A": 12.9, "surface_cell": {"a": 3.99, "b": 12.72, "gamma": 90.0}}}, "ground_state": {"method": "r²SCAN", "program": "dft", "energy_above_hull_meV_per_atom": 35, "magnetic_order": "none"}, "run_times": {"this_property": ["The learned potential PET-OMat, first guess at the structure, which DFT may not use (7 atoms): 16 s on 4 vCPUs (Intel Xeon).", "The learned potential PET-OMat, screening and relaxations of candidate slabs, 3 runs (at most 112 atoms): from 51 s (1 face) to 2.8 min (15 faces) on 16 vCPUs, summing to 4.7 min.", "r²SCAN relaxation in a fixed cell (7 atoms, 100 k-points, cell with vacuum, 5 steps): 17 s on 4 vCPUs (Intel Xeon).", "r²SCAN relaxation in a fixed cell, 3 runs (28 atoms, 30 k-points, cell with vacuum, 6 steps): 38 to 89 s each on 16 vCPUs (AMD EPYC), summing to 3.2 min.", "r²SCAN single point, 4 runs (7 atoms): from 14 s (196 k-points, cell with vacuum) to 47 s (1,330 k-points) on 4 vCPUs, summing to 1.9 min.", "r²SCAN single point, 3 runs (28 atoms, 70 k-points, cell with vacuum): 48 to 93 s each on 16 vCPUs (AMD EPYC), summing to 3.2 min.", "Together these used 3.1 vCPU-hours.", "These runs were for 4 cuts of its faces together."]}}